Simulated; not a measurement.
{"formula": "LaBiIn2Se4", "space_group": "P2/m", "property": "surface energy and work function", "of": {"face": "(1 0 -1)", "termination": "half a plane of BiIn, with Se at 0.09 Å beneath it as cut"}, "method": {"name": "r²SCAN+rVV10 on a slab", "program": "dft", "known_error": "In our r²SCAN tests, work functions were 0.2 eV too low on average and up to 0.7 (37 faces of 16 crystals), and five elements' mean surface energies within 21% of measurement; compounds' are untested."}, "notes": ["The surface stress is rough: in our test on one face of a metal, it went from 0.8 to 1.9 N/m with the mesh and the thickness.", "The cut leaves half of one plane on each side, and a face that ends in a whole plane can have very different values.", "The cut breaks 13.0 In–Se (3.22 to 3.24 Å) and 7.8 Bi–Se (2.98 to 2.99 Å) bonds per nm², for the two new faces together.", "The slab is bare and stoichiometric. A learned potential (PET-OMat) chose its cut and starting positions, from which r²SCAN+rVV10 relaxed it. A reconstruction may have been missed, and no other thickness was tried.", "The values leave out spin–orbit coupling.", "The remaining notes are on the crystal's structure and ground state.", "Without spin–orbit coupling, the gap in r²SCAN+rVV10 of a compound of Pb, Bi or Po can be far wider than the real one, as it is in PbTe and Bi₂Te₃."], "caution": "Some of these results are doubtful; see the notes after them.", "structure": {"cell": {"a": 7.438, "b": 4.297, "c": 7.887, "beta": 108.42}, "sites": [["La", "1a", 0, 0, 0], ["Bi", "1e", 0.5, 0.5, 0], ["In", "1f", 0, 0.5, 0.5], ["In", "1g", 0.5, 0, 0.5], ["Se", "2m", 0.2605, 0, 0.7754], ["Se", "2n", 0.2429, 0.5, 0.2232]], "relaxed_in": "r²SCAN+rVV10", "starting_structure": "a calculated one from the Alexandria database", "slab": {"atoms": 48, "thickness_A": 18.6, "surface_cell": {"a": 8.59, "b": 8.97, "gamma": 90.0}}}, "values": {"surface_energy_J_per_m2": 0.37, "work_function_eV": null, "tensile_surface_stress_averaged_over_directions_N_per_m": -0.1, "outer_atoms_move_out_from_slab_middle_A": {"Bi": -0.13, "In": -0.43}}, "ground_state": {"method": "r²SCAN+rVV10", "program": "dft", "energy_above_hull_meV_per_atom": 158, "magnetic_order": "none"}, "notes_on_the_results": {"notes": ["The crystal has next to no gap, but the slab has one of 0.51 eV, and its Fermi level is taken at the middle of that. So its levels are unreliable, and aren't given as values.", "The atoms of so soft a crystal can stay where the learned potential left them, with forces under the limit, so the outer atoms' moves are unsure.", "Another cut of this face gives 0.39 J/m², as the mean of its two sides.", "The remaining notes are on the crystal's structure and ground state.", "Spin–orbit coupling takes the ground state's density of states at the Fermi level from 0.00 to 0.02 per eV per atom."]}, "run_times": {"this_property": ["The learned potential PET-OMat, first guess at the structure, which DFT may not use (8 atoms): 9 s on 4 vCPUs (Intel Xeon).", "The learned potential PET-OMat, screening and relaxations of candidate slabs, 3 runs (at most 128 atoms): from 47 s (1 face) to 4.4 min (13 faces) on 16 vCPUs (AMD EPYC), summing to 6.5 min.", "r²SCAN+rVV10 relaxation in a fixed cell, 4 runs (cell with vacuum): from 43 s to 2.0 min (both of those: 32 atoms, 25 k-points, 5 steps) on 16 vCPUs, summing to 6.6 min.", "r²SCAN+rVV10 single point, 8 runs: from 20 s (16 atoms, 504 k-points) to 67 s (32 atoms, 49 k-points, cell with vacuum) on 16 vCPUs, summing to 6.0 min.", "r²SCAN+rVV10 single point with band energies, 4 runs (cell with vacuum): from 56 s (32 atoms, 49 k-points, bands at 16 k-points) to 3.0 min (48 atoms, 49 k-points, bands at 16 k-points) on 16 vCPUs, summing to 9.2 min.", "Together these used 7.5 vCPU-hours.", "These runs were for 4 cuts of its faces together."]}}